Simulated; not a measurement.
{"formula": "Mn2I3Cl", "space_group": "C2/m", "property": "magnetic ground state among collinear orders", "method": {"name": "r²SCAN+U+rVV10 (U = 1.7 eV on Mn)", "program": "dft", "known_error": "On oxides and halides with a U in our tests, it told rightly whether a magnet has a net moment or is an antiferromagnet in 158 of 184, missed measured ordered moments by 0.3 μB on average, and gave an order to 10 of 11 that really have none. Its competing phases and elements may have used any of our builds. Put on one zero, their energies agreed within 0.13 meV per atom in nine of ten, but about one magnetic run in fifty ended in another state."}, "notes": ["The moments are spins alone, and a site's is that within a sphere whose radius is about 0.4 of its atom's shortest bond.", "A label such as Mn1 counts that element's sites, in the structure's order.", "The values with spin–orbit coupling rest on a further run, with no atom moved and the spins started along c. All the others leave it out.", "In our tests on five chlorides and bromides, the gap in r²SCAN with a U was up to 1.5 eV too narrow."], "caution": "Some of these results are doubtful; see the notes after them.", "structure": {"cell": {"a": 17.825, "b": 4.054, "c": 13.805, "beta": 128.85}, "sites": [["Mn", "4i", 0.2446, 0, 0.1232], ["Mn", "4i", 0.2541, 0, 0.6319], ["I", "4i", 0.1192, 0, 0.1871], ["I", "4i", 0.3715, 0, 0.5464], ["I", "4i", 0.3752, 0, 0.0705], ["Cl", "4i", 0.167, 0, 0.7258]], "relaxed_in": "r²SCAN+U+rVV10 (U = 1.7 eV on Mn)", "starting_structure": "a calculated one from the Alexandria database"}, "values": {"magnetic_order": "antiferromagnetic", "kind_of_order_is_decided_in_this_method": true, "net_moment_μB_per_formula_unit": 0.0, "site_moments_μB": {"Mn1": [4.51, -4.51], "Mn2": [4.48, -4.48], "I1": [0.05, -0.05], "Cl": [0.07, -0.07]}, "with_spin_orbit": {"sizes_of_spin_moments_μB": {"Mn": 4.5}}, "without_it_on_the_same_k_points": {"sizes_of_spin_moments_μB": {"Mn": 4.5}}, "list_of_orders": [{"order": "spins opposed in none of the Mn1–Mn2 pairs at 3.93 Å, none of the Mn1–Mn1 pairs at 4.06 Å, none of the Mn2–Mn2 pairs at 4.06 Å, none of the Mn1–Mn1 pairs at 4.08 Å, all of the Mn2–Mn2 pairs at 4.10 Å and all of the Mn1–Mn1 pairs at 7.10 Å", "energy_meV_per_magnetic_atom": -1.2}, {"order": "spins opposed in none of the Mn1–Mn2 pairs at 3.93 Å, none of the Mn1–Mn1 pairs at 4.06 Å, none of the Mn2–Mn2 pairs at 4.06 Å, none of the Mn1–Mn1 pairs at 4.08 Å, none of the Mn2–Mn2 pairs at 4.10 Å and all of the Mn1–Mn1 pairs at 7.10 Å", "energy_meV_per_magnetic_atom": -1.1}, {"order": "the ground state's order (spins opposed in none of the Mn1–Mn2 pairs at 3.93 Å, none of the Mn1–Mn1 pairs at 4.06 Å, none of the Mn2–Mn2 pairs at 4.06 Å, all of the Mn1–Mn1 pairs at 4.08 Å, all of the Mn2–Mn2 pairs at 4.10 Å and all of the Mn1–Mn1 pairs at 7.10 Å)", "energy_meV_per_magnetic_atom": -1.0}, {"order": "parallel spins", "energy_meV_per_magnetic_atom": 0}, {"order": "spins opposed in all of the Mn1–Mn2 pairs at 3.93 Å, none of the Mn1–Mn1 pairs at 4.06 Å, none of the Mn2–Mn2 pairs at 4.06 Å, none of the Mn1–Mn1 pairs at 4.08 Å, none of the Mn2–Mn2 pairs at 4.10 Å and none of the Mn1–Mn1 pairs at 7.10 Å", "energy_meV_per_magnetic_atom": 0.3}]}, "ground_state": {"method": "r²SCAN+U+rVV10", "program": "dft", "energy_above_hull_meV_per_atom": 21}, "notes_on_the_results": {"notes": ["By their coarse meshes of k-points, the list's energies can be several meV off.", "Spins are parallel out to 3.93 Å, and opposed in half of the Mn1–Mn1 pairs at 4.06 Å and in all of the Mn2–Mn2 pairs at 4.09 Å. The spins form (001) layers 2.6 to 2.8 Å apart, two up and two down.", "No state is clearly lower than this one, of those found from 31 collinear starts. The list's distances and energies, per Mn, are from rougher runs with fewer k-points, on the structure relaxed from parallel spins. With the two compared states relaxed and with the full k-points, this state lies 1.0 meV per Mn below parallel spins. The order that is lowest in the list has no final run to set against this one, so the pattern of the opposed spins is in doubt. The list leaves out further states, from −0.9 up."]}}